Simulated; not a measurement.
{"formula": "AgSbOS", "space_group": "Pbcm", "property": "effective masses", "method": {"name": "r²SCAN without spin–orbit coupling or phonons, as the bare bands' conductivity masses, averaged over each edge's carriers at 300 K", "program": "The DFT code and BoltzTraP2 26.3.1", "known_error": "In our tests against HSE06 with spin–orbit coupling, r²SCAN's mean masses were 8% off for the electrons of 12 semiconductors and 13% off for the holes of nine, which were mostly too light."}, "notes": ["A carrier's mass is the harmonic mean over directions.", "The distance to the next band is the least at one k-point, among the states within 0.1 eV of the edge.", "Spin–orbit coupling on its heavy atoms can change the masses markedly.", "Coordinates of k are in the reciprocal axes of the conventional cell.", "The remaining notes are on the crystal's structure and ground state.", "r²SCAN puts Cu's and Ag's filled d levels too high, so such a compound's gap is typically 0.6 to 1.1 eV too narrow, and can close."], "structure": {"cell": {"a": 9.88, "b": 5.742, "c": 10.704}, "sites": [["Ag", "8e", 0.0287, 0.1197, 0.1164], ["Sb", "4c", 0.4006, 0.25, 0], ["Sb", "4d", 0.3355, 0.818, 0.25], ["O", "8e", 0.4686, 0.5618, 0.6123], ["S", "4c", 0.8254, 0.25, 0], ["S", "4d", 0.2293, 0.2035, 0.25]], "relaxed_in": "r²SCAN", "starting_structure": "a calculated one from the Open Quantum Materials Database"}, "values": {"electron_mass_mₑ": 0.65, "electron_masses_by_direction_mₑ": {"along c": 0.37, "along a": 0.85, "along b": 1.3}, "electron_density_of_states_mass_mₑ": 1.1, "effective_density_of_conduction_states_at_300_K_per_cm3": 2.7e+19, "conduction_bottom_at": "near k = (0.5, 0.13, 0)", "distance_to_the_next_conduction_band_eV": 0.14, "hole_mass_mₑ": 2.7, "hole_masses_by_direction_mₑ": {"along c": 1.4, "along b": 3.1, "along a": 9.9}, "hole_density_of_states_mass_mₑ": 5.7, "effective_density_of_valence_states_at_300_K_per_cm3": 3.4e+20, "valence_top_at": "near k = (0.5, 0.03, 0.21)", "distance_to_the_next_valence_band_eV": 0.0}, "ground_state": {"method": "r²SCAN", "program": "dft", "energy_above_hull_meV_per_atom": 47, "magnetic_order": "none"}, "run_times": {"this_property": ["r²SCAN single point with band energies, 6 runs (32 atoms, 16 k-points): from 28 s (bands at 24 k-points) to 2.3 min (bands at 320 k-points) on 16 vCPUs, summing to 8.9 min.", "r²SCAN single point with band energies (32 atoms, 16 k-points, bands at 2 k-points): 37 s on 4 vCPUs (Intel Xeon).", "BoltzTraP2, band interpolation and Boltzmann transport (32 atoms, 8 bands, 641 irreducible k-points): 10 s on 4 vCPUs (AMD EPYC).", "Together these used 2.4 vCPU-hours."]}}